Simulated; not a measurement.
{"material": "amorphous Hf₅₇Al₄₃ oxide", "family": "amorphous high-κ oxides", "design": {"base": "Hf", "second": "Al", "second_percent": 43, "third": null, "third_percent": 0, "fourth": null, "fourth_percent": 0, "nitrogen": 0}, "nominal_atomic_percent": {"Al": 15.44, "Hf": 20.47, "O": 64.09}, "method": "One cell of this glass, which learned potentials quenched from the melt and DFT then relaxed. One cell's values scatter about the glass's. Springs kept the hot anions from pairing. So fast a quench leaves more disorder than a real glass has, and the composition may really crystallise or unmix. VASP then calculated the cells in r²SCAN+rVV10 at one k-point, without spin. A cell counts as relaxed if no force is over 0.15 eV/Å. A learned potential proposes how the ions follow a strain or a field, and directions in which it slides are pinned. That can leave one cell's modulus a fifth too high. The moduli are Voigt's averages, an upper bound. Neighbours are counted within 1.32 times the cation's usual distance to its three nearest anions, and their means are over the cations. The mean bond length averages each kind of bond's median. The formation energy is from the elements' crystals and molecules, whose runs had their own cutoff and k-meshes, with no correction. The electrons' responses are plain r²SCAN's. The spectrum is of independent electrons on a finer mesh, with the empty bands raised by HSE06's shift. Tauc's line is fitted where α is 30,000 to 200,000 per cm, and no gap is given where it ends well below the cells' lowest transitions. The index is at 633 nm, from ε∞ in a finite field, with that spectrum's dispersion.", "check_against_measurements": {"summary": "Against measurements on dense films and bulk glasses of oxides and oxynitrides, this method's mean error, and its root-mean-square error in a change, were: density 1% low and 5% (45 cases); Young's modulus 18% low and 21% (29 cases); index 1% high and 3% (34 cases); dielectric constant κ 3% low and 37% (76 cases); Tauc gap 13% low and 23% (31 cases, and 1 with no value). Over amorphous materials of all sorts, they were 1% high and 2% for 50 bond lengths, and 1% high and 13% for 53 coordination numbers. No formation energy or thermal conductivity was compared.", "properties": {"density": {"bar": "met", "least_change_taken_as_resolved": "12%"}, "Young's modulus": {"bar": "missed, with an error in a change of 21% (23% among films), against a bar of 11% and 64% for predicting no change", "least_change_taken_as_resolved": "26%"}, "refractive index": {"bar": "missed, with an error in a change of 4.1% among films, against a bar of 3.5% and 19% for predicting no change", "least_change_taken_as_resolved": "7%"}, "dielectric constant κ": {"bar": "missed, with an error in a change of 37% (45% among films), against a bar of 15% and 90% for predicting no change", "least_change_taken_as_resolved": "57%"}, "Tauc gap": {"bar": "missed, with an error in a change of 23%, against a bar of 9% and 39% for predicting no change", "least_change_taken_as_resolved": "26%"}, "mean bond length": {"bar": "missed, with an error in a change of 2.7% among films, against a bar of 2% and 22% for predicting no change", "least_change_taken_as_resolved": "4%"}, "mean coordination number": {"bar": "missed, with an error in a change of 13% (15% among films), against a bar of 10% and 69% for predicting no change", "least_change_taken_as_resolved": "17%"}}}, "atoms_in_the_cell": {"Al": 16, "Hf": 21, "O": 66}, "density_g_per_cm3": 7.462, "youngs_modulus_gpa": 148.421, "mean_coordination": 5.811, "mean_bond_length_angstrom": 2.008, "formation_energy_ev_per_atom": -3.518, "bulk_modulus_gpa": 142.906, "shear_modulus_gpa": 55.928, "failures": [], "structure_from_the_learned_potential": {"cubic_cell_side_angstrom": 10.547, "positions_angstrom": {"Al": [[6.725, 7.849, 8.327], [1.367, 3.062, 9.874], [3.664, 0.995, 5.391], [2.996, 6.845, 2.852], [7.829, 8.856, 4.906], [0.617, 5.412, 1.381], [0.835, 0.934, 3.054], [4.936, 8.874, 6.185], [5.986, 0.3, 4.173], [9.237, 3.006, 0.956], [1.1, 6.218, 5.435], [2.945, 4.201, 4.631], [3.873, 4.749, 10.185], [7.331, 3.364, 4.682], [2.997, 2.916, 1.972], [5.442, 4.749, 2.55]], "Hf": [[8.983, 7.672, 10.35], [8.783, 2.456, 7.715], [6.678, 4.755, 9.605], [8.632, 6.523, 3.079], [9.576, 0.672, 5.216], [5.189, 2.95, 6.998], [3.012, 10.371, 8.37], [10.461, 4.03, 3.842], [6.425, 2.195, 1.349], [10.274, 8.233, 7.237], [0.591, 8.68, 3.619], [3.893, 6.051, 7.481], [0.758, 5.448, 8.458], [6.575, 0.121, 9.007], [7.929, 5.719, 6.539], [3.901, 10.479, 1.952], [5.985, 7.307, 1.089], [0.151, 0.219, 9.693], [2.896, 7.85, 10.37], [8.29, 10.267, 1.898], [1.615, 2.701, 6.916]], "O": [[10.431, 3.592, 7.979], [10.364, 10.261, 2.321], [0.142, 7.301, 9.215], [7.897, 0.092, 4.093], [2.098, 6.458, 1.343], [7.695, 7.078, 5.095], [8.589, 4.661, 4.584], [3.531, 8.357, 8.563], [6.068, 9.223, 4.873], [8.923, 0.737, 8.716], [7.748, 3.287, 0.021], [3.954, 3.894, 3.171], [2.237, 1.264, 2.158], [9.107, 8.465, 3.652], [2.577, 5.987, 4.325], [10.027, 6.094, 6.737], [4.941, 6.293, 10.208], [1.951, 6.336, 7.027], [10.292, 2.064, 3.816], [0.425, 4.636, 10.337], [9.004, 9.473, 6.16], [4.661, 0.336, 9.316], [7.673, 8.233, 1.735], [1.658, 1.477, 8.91], [4.097, 0.138, 3.879], [2.183, 3.906, 8.398], [8.023, 4.357, 8.133], [0.059, 6.189, 3.836], [6.267, 6.241, 7.831], [9.381, 9.587, 0.143], [5.458, 1.595, 5.376], [0.782, 8.019, 5.505], [4.412, 8.693, 0.977], [7.57, 6.241, 10.487], [8.274, 2.227, 5.719], [0.882, 10.459, 4.545], [8.439, 1.779, 1.98], [4.631, 6.417, 2.435], [2.539, 2.329, 4.95], [3.815, 4.369, 6.22], [9.955, 6.868, 1.407], [6.482, 4.216, 5.963], [3.601, 10.008, 6.375], [6.107, 0.227, 2.403], [3.494, 1.744, 7.165], [1.145, 4.286, 5.481], [4.481, 7.243, 6.125], [2.705, 5.989, 9.394], [7.123, 0.567, 0.271], [2.443, 8.561, 2.874], [0.026, 2.093, 0.183], [10.525, 1.522, 6.701], [5.411, 4.109, 0.786], [6.656, 1.977, 8.053], [2.022, 9.705, 10.361], [6.156, 9.249, 7.462], [6.502, 3.27, 3.137], [1.449, 3.986, 2.534], [6.902, 5.816, 2.436], [4.432, 1.778, 1.394], [8.45, 7.607, 8.067], [4.844, 4.194, 8.685], [0.795, 9.713, 8.038], [9.556, 4.433, 2.015], [6.81, 8.611, 9.888], [2.795, 3.516, 0.319]]}}, "structure_relaxed_by_dft": {"cubic_cell_side_angstrom": 10.523, "positions_angstrom": {"Al": [[6.704, 7.818, 8.312], [1.348, 3.064, 9.835], [3.646, 0.987, 5.373], [3.006, 6.844, 2.862], [7.81, 8.853, 4.903], [0.619, 5.408, 1.408], [0.816, 0.921, 3.032], [4.921, 8.84, 6.158], [5.968, 0.309, 4.155], [9.222, 3.01, 0.957], [1.087, 6.213, 5.425], [2.928, 4.192, 4.613], [3.85, 4.726, 10.145], [7.306, 3.359, 4.686], [2.989, 2.899, 1.962], [5.429, 4.725, 2.549]], "Hf": [[8.959, 7.644, 10.328], [8.769, 2.448, 7.721], [6.661, 4.735, 9.566], [8.596, 6.509, 3.091], [9.557, 0.667, 5.214], [5.167, 2.944, 6.975], [3.013, 10.346, 8.348], [10.427, 4.01, 3.851], [6.406, 2.186, 1.335], [10.262, 8.22, 7.207], [0.58, 8.628, 3.55], [3.878, 6.053, 7.467], [0.751, 5.444, 8.446], [6.588, 0.114, 8.971], [7.907, 5.72, 6.53], [3.877, 10.444, 1.935], [5.976, 7.278, 1.094], [0.173, 0.21, 9.707], [2.921, 7.814, 10.352], [8.256, 10.238, 1.886], [1.621, 2.698, 6.907]], "O": [[10.433, 3.558, 8.039], [10.362, 10.215, 2.263], [0.134, 7.294, 9.188], [7.877, 0.113, 4.092], [2.099, 6.456, 1.358], [7.685, 7.073, 5.074], [8.565, 4.658, 4.583], [3.536, 8.321, 8.529], [6.053, 9.206, 4.857], [8.907, 0.723, 8.705], [7.745, 3.271, 0.001], [3.945, 3.877, 3.161], [2.225, 1.259, 2.152], [9.073, 8.476, 3.645], [2.558, 5.976, 4.316], [10.018, 6.069, 6.711], [4.896, 6.293, 10.187], [1.935, 6.355, 7.014], [10.251, 2.052, 3.793], [0.422, 4.644, 10.334], [8.967, 9.459, 6.176], [4.667, 0.334, 9.282], [7.66, 8.2, 1.732], [1.666, 1.473, 8.894], [4.09, 0.15, 3.864], [2.2, 3.914, 8.377], [8.028, 4.363, 8.104], [0.059, 6.184, 3.815], [6.224, 6.214, 7.829], [9.344, 9.556, 0.126], [5.45, 1.592, 5.37], [0.758, 8.011, 5.463], [4.43, 8.677, 0.971], [7.541, 6.217, 10.46], [8.26, 2.238, 5.721], [0.844, 10.413, 4.509], [8.424, 1.767, 1.959], [4.628, 6.397, 2.445], [2.524, 2.327, 4.937], [3.789, 4.356, 6.205], [9.943, 6.876, 1.424], [6.45, 4.218, 5.953], [3.591, 9.976, 6.357], [6.099, 0.224, 2.39], [3.48, 1.725, 7.147], [1.131, 4.284, 5.482], [4.482, 7.204, 6.079], [2.682, 5.979, 9.376], [7.099, 0.556, 0.265], [2.473, 8.566, 2.86], [0.035, 2.09, 0.193], [10.497, 1.536, 6.691], [5.404, 4.103, 0.774], [6.645, 1.992, 8.047], [2.047, 9.686, 10.353], [6.138, 9.214, 7.439], [6.488, 3.247, 3.135], [1.446, 3.983, 2.54], [6.889, 5.784, 2.427], [4.416, 1.776, 1.382], [8.419, 7.54, 8.018], [4.828, 4.18, 8.66], [0.801, 9.695, 8.028], [9.53, 4.434, 2.024], [6.825, 8.586, 9.86], [2.776, 3.511, 0.318]]}}, "run_times": ["melt and quench on the learned potential PET-MAD-S 1.6 (with VASP's single points, to correct its pressure), 4 runs (103 atoms): 2,897 to 6,478 s each on 4 vCPUs (AMD EPYC, Intel Xeon).", "r²SCAN+rVV10 relaxation in VASP, 6 runs (103 atoms): 232 to 1,431 s each on 16 vCPUs (AMD EPYC, Intel Xeon).", "r²SCAN response to a field in VASP, 4 runs (103 atoms): 755 to 1,940 s each on 16 vCPUs (AMD EPYC, Intel Xeon).", "r²SCAN+rVV10 force constants in VASP, 4 runs (103 atoms): 427 to 759 s each on 16 vCPUs (AMD EPYC, Intel Xeon).", "r²SCAN+rVV10 elastic constants in VASP, 6 runs (103 atoms): 656 to 1,142 s each on 16 vCPUs (AMD EPYC, Intel Xeon).", "HSE06 levels in VASP, 4 runs (103 atoms): 126 to 243 s each on 16 vCPUs (AMD EPYC, Intel Xeon).", "r²SCAN optical spectrum in VASP, 4 runs (103 atoms): 424 to 950 s each on 16 vCPUs (AMD EPYC, Intel Xeon).", "melt and quench on the learned potential PET-MAD-S 1.6, 2 runs (103 atoms): 4,311 to 4,903 s each on 4 vCPUs (Intel Xeon)."]}